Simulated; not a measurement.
{"formula": "MnCoZn", "space_group": "P3m1", "property": "electric field gradients and quadrupole couplings", "method": {"name": "r²SCAN", "program": "dft", "known_error": "In our tests on 74 crystals, none a known magnet or with a U, 83 quadrupole couplings lay typically 10% from the measured ones, but small ones can be far off, and in four salts with nearly degenerate d orbitals Fe's Mössbauer splittings were mostly 1.6 to 3 times too large."}, "notes": ["The gradients are for atoms at rest. Vzz is the tensor's principal value of largest size. A coupling is the size of eQVzz/h, for the isotope's tabulated quadrupole moment Q (Stone, IAEA, INDC(NDS)-0833, 2021).", "The gradients are those of the magnetic state, whose order, uneven filling of the orbitals or slight distortion can give a site a gradient or an asymmetry that the structure's symmetry forbids. Where it makes a site's atoms differ, the largest is given. An NQR line leaves out the hyperfine field of that order, which would split it.", "The remaining notes are on the crystal's structure and ground state.", "r²SCAN puts the magnetic metals Cr, Fe and Co too low in energy beside many of their compounds, so one that has been made can seem unstable, most of all where that element is among its competing phases.", "r²SCAN can give a metal moments that are too large, or that the real one lacks, and can choose the wrong order.", "r²SCAN's large moments on Mn made several metals' volumes over 5% too large in our tests."], "caution": "Some of these results are doubtful; see the notes after them.", "structure": {"cell": {"a": 4.143, "c": 2.569}, "sites": [["Mn", "1a", 0, 0, 0], ["Co", "1b", "1/3", "2/3", 0.303], ["Zn", "1c", "2/3", "1/3", 0.6127]], "relaxed_in": "r²SCAN", "starting_structure": "a calculated one from the Alexandria database"}, "values": {"sites": {"Mn": {"Vzz_1e21_V_per_m2": 0.57, "asymmetry": 0.0, "isotope": "55Mn", "quadrupole_coupling_size_MHz": 4.51, "highest_NQR_line_MHz": 1.35}, "Co": {"Vzz_1e21_V_per_m2": 3.67, "asymmetry": 0.0, "Vzz_axis": "along c (towards a neighbouring Co)", "isotope": "59Co", "quadrupole_coupling_size_MHz": 37.3, "highest_NQR_line_MHz": 7.99}, "Zn": {"Vzz_1e21_V_per_m2": 3.54, "asymmetry": 0.0, "isotope": "67Zn", "quadrupole_coupling_size_MHz": 10.4, "highest_NQR_line_MHz": 3.13}}}, "ground_state": {"method": "r²SCAN", "program": "dft", "energy_above_hull_meV_per_atom": 113, "magnetic_order": "ferromagnetic"}, "notes_on_the_results": {"notes": ["By Löwdin's projections, Co's d orbitals hold 7.88 electrons, and dxy + dx²−y² − (dxz + dyz)/2 − dz² is +0.20, with z along the axis of Vzz. These counts move charge from anions to cations, so they compare only between sites with like neighbours, and to about 0.03 electron. A positive imbalance makes Vzz more positive, but uneven p orbitals, which aren't counted, often outweigh it.", "At Mn and Zn, a coarser mesh of k-points may change the gradient by up to a quarter, or by 0.04 × 10²¹ V/m² where it is small."]}, "run_times": {"this_property": ["r²SCAN single point with electric field gradients, 2 runs (3 atoms, spin-polarised): 47 s (11,979 k-points) and 1.7 min (26,244 k-points) on 16 vCPUs (Intel Xeon).", "r²SCAN single point (3 atoms, 6,561 k-points, spin-polarised): 2.5 min on 4 vCPUs (Intel Xeon).", "Together these used 50 vCPU-minutes."]}}